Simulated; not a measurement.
{"formula": "TaO2Br", "space_group": "Cmcm", "property": "band gap", "method": {"name": "HSE06, without phonons or spin–orbit coupling, but for the values that name the coupling", "program": "dft", "known_error": "In our tests on 25 oxides of early transition metals to which it gave 2 to 4 eV, HSE06 missed the measured gap, mostly an edge of absorption, by 0.4 eV on average, and was usually too wide."}, "notes": ["HSE06's band edges were sought on its k-mesh, at points where the ground state's bands lie at or near their edges, and where its own levels pointed to a narrower gap. So a place that symmetry doesn't fix is usually taken from those bands, and is only rough.", "The change that spin–orbit coupling makes to the gap is from HSE06 made self-consistent with it.", "Coordinates of k are in the reciprocal axes of the conventional cell."], "values": {"band_gap_eV": 2.8, "gap_type": "indirect", "valence_top_at": "near k = (0, 1, 0.31)", "conduction_bottom_at": "zone-boundary point k = (0, 1, 0)", "least_direct_gap_eV": 2.84, "least_direct_gap_at": "zone-boundary point k = (0, 1, 0)", "band_gap_with_spin_orbit_eV": 2.75, "gap_type_with_spin_orbit": "direct, or nearly so", "least_direct_gap_with_spin_orbit_eV": 2.75}, "structure": {"cell": {"a": 3.818, "b": 19.375, "c": 3.698}, "sites": [["Ta", "4c", 0, 0.0733, 0.25], ["O", "4c", 0, 0.5825, 0.25], ["O", "4c", 0, 0.967, 0.25], ["Br", "4c", 0, 0.821, 0.25]], "relaxed_in": "r²SCAN+rVV10", "starting_structure": "a calculated one from the Open Quantum Materials Database"}, "ground_state": {"method": "r²SCAN+rVV10", "program": "dft", "energy_above_hull_meV_per_atom": 0, "band_gap_eV": 2.03, "band_gap_with_spin_orbit_eV": 1.99, "magnetic_order": "none"}, "run_times": {"this_property": ["HSE06 single point with band energies, 2 runs (8 atoms): 8 s (30 k-points, bands at 2 k-points) and 11 s (60 k-points, bands at 5 k-points) on 16 vCPUs (AMD EPYC).", "HSE06+SOC single point with band energies (8 atoms, 30 k-points, bands at 2 k-points): 26 s on 16 vCPUs (AMD EPYC).", "Together these used 12 vCPU-minutes."]}}